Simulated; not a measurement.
{"formula": "MnCr2TiSe6", "space_group": "R3", "property": "magnetic ground state among collinear orders", "method": {"name": "r²SCAN", "program": "dft", "known_error": "On insulators without a U in our tests, it told rightly whether a magnet has a net moment or is an antiferromagnet in 124 of 135, missed measured ordered moments by 0.4 μB on average, and gave an order to 9 of 22 that really have none. Its competing phases and elements may have used any of our builds. Put on one zero, their energies agreed within 0.13 meV per atom in nine of ten, but about one magnetic run in fifty ended in another state."}, "notes": ["The moments are spins alone, and a site's is that within a sphere whose radius is about 0.4 of its atom's shortest bond.", "A label such as Cr1 counts that element's sites, in the structure's order."], "caution": "Some of these results are doubtful; see the notes after them.", "values": {"magnetic_order": "ferromagnetic", "kind_of_order_is_decided_in_this_method": true, "net_moment_μB_per_formula_unit": 11.0, "magnetisation_T": 0.61, "site_moments_μB": {"Mn": 4.17, "Cr1": 3.03, "Cr2": 3.03, "Ti": 0.41, "Se1": -0.08, "Se2": -0.09}, "list_of_orders": [{"order": "parallel spins", "energy_meV_per_magnetic_atom": 0}, {"order": "Cr opposed to Mn and Ti (spins opposed in all of the Cr2–Ti pairs at 3.26 Å, all of the Cr1–Mn pairs at 3.29 Å, all of the Cr2–Mn pairs at 3.73 Å and none of the Cr1–Cr2 pairs at 4.72 Å) (0.2 μB on Ti)", "energy_meV_per_magnetic_atom": 14.1}, {"order": "spins opposed in all of the Cr1–Mn pairs at 3.29 Å, 1/3 of the Cr2–Mn pairs at 3.73 Å and half of the Cr1–Cr2 pairs at 4.72 Å (no moment on Ti)", "energy_meV_per_magnetic_atom": 14.3}]}, "structure": {"cell": {"a": 6.433, "c": 17.48}, "sites": [["Mn", "3a", 0, 0, 0], ["Cr", "3a", 0, 0, 0.1882], ["Cr", "3a", 0, 0, 0.6885], ["Ti", "3a", 0, 0, 0.5018], ["Se", "9b", 0.0159, 0.3483, 0.7639], ["Se", "9b", 0.0269, 0.6753, 0.2626]], "relaxed_in": "r²SCAN", "starting_structure": "a calculated one from the Alexandria database"}, "ground_state": {"method": "r²SCAN", "program": "dft", "energy_above_hull_meV_per_atom": 94}, "notes_on_the_results": {"notes": ["By their coarse meshes of k-points, the list's energies can be several meV off.", "This is the lowest state found from 32 collinear starts. The list's distances and energies, per Mn or Cr or Ti atom, are from rougher runs with fewer k-points, on the structure relaxed from parallel spins. With the two compared states relaxed and with the full k-points, the best other state (spins opposed in all of the Cr1–Mn pairs at 3.29 Å, 1/3 of Cr2–Mn at 3.73 Å and half of Cr1–Cr2 at 4.72 Å) lies 8.6 meV per Mn or Cr or Ti atom higher. The list leaves out further states, from +15.3 up.", "Calculated moments can open a gap as narrow as this crystal's in one that is really a metal, as r²SCAN's do in TaSe₂, though a real gap may also be wider."]}}